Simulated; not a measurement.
{"formula": "Ru4Rh5", "space_group": "I4/mmm", "property": "plasma frequency and Fermi velocity", "method": {"name": "r²SCAN", "program": "The DFT code and BoltzTraP2 26.3.1", "known_error": "In our tests on 28 metals, its plasma frequencies missed the measured ones by 13% in the median and were mostly too high, most of all in the magnets Fe and FeSn, at 1.7 and 2.6 times the measured."}, "notes": ["BoltzTraP2 interpolated the bands from 7650 irreducible k-points. The sums over the Fermi surface are at 300 K, without spin–orbit coupling. The plasma frequency is Drude's, unscreened. All electrons are taken to have one mean free path λ, which isn't calculated. Correlations that make electrons heavier are left out."], "values": {"plasma_frequency_eV": 6.17, "rms_fermi_velocity_1e5_m_per_s": 4.6, "resistivity_times_mean_free_path_1e-16_ohm_m2": 6.7, "lowest_plasma_frequency_eV": 5.99, "highest_plasma_frequency_eV": 6.51, "resistivity_times_mean_free_path_along_best_axis_1e-16_ohm_m2": 5.79, "resistivity_times_mean_free_path_along_worst_axis_1e-16_ohm_m2": 7.28}, "structure": {"cell": {"a": 8.047, "c": 3.79}, "sites": [["Ru", "8i", 0.3399, 0, 0], ["Rh", "2a", 0, 0, 0], ["Rh", "8h", 0.3318, 0.3318, 0]], "relaxed_in": "r²SCAN", "starting_structure": "a calculated one from the Alexandria database"}, "ground_state": {"method": "r²SCAN", "program": "dft", "energy_above_hull_meV_per_atom": 24, "magnetic_order": "none"}, "notes_on_the_results": {"notes": ["The plasma frequency is 5.99 eV in the ab plane and 6.51 along c, with a root mean square of 6.17. On their own k-mesh, these sums have 0.94 states per eV and atom at the Fermi level.", "The resistivity times λ is 7.28 × 10⁻¹⁶ Ω m² in the ab plane and 5.79 along c, with a harmonic mean of 6.70."]}, "run_times": {"this_property": ["r²SCAN single point with band energies, 2 runs (9 atoms, 375 k-points): 9 s (bands at 78 k-points) and 14 s (bands at 159 k-points) on 4 vCPUs (AMD EPYC).", "r²SCAN single point with band energies, 20 runs (9 atoms, 375 k-points): from 8 s (bands at 320 k-points) to 42 s (bands at 910 k-points) on 16 vCPUs, summing to 6.5 min.", "BoltzTraP2, band interpolation and Boltzmann transport, 5 runs (9 atoms, 15 bands): from 6 s (159 irreducible k-points) to 67 s (2,730 irreducible k-points) on 4 vCPUs (AMD EPYC), summing to 1.7 min.", "BoltzTraP2, band interpolation and Boltzmann transport (9 atoms, 15 bands, 7,650 irreducible k-points): 4.6 min on 32 vCPUs (Intel Xeon).", "Together these used 4.3 vCPU-hours."]}}